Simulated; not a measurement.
{"formula": "NaLiCu2Cl4", "space_group": "I-42m", "property": "orbital make-up of the electronic states", "method": {"name": "r²SCAN, with Löwdin's projections of the states", "program": "our DFT code", "known_error": "In our tests on 61 crystals, our DFT code and VASP agreed within 0.05 eV on a centre and 1 point on a share nine times in ten, but another choice of orbitals often changes a share by 10 to 60% of itself, and typically moves a centre by 0.1 eV, or by 0.3 for an early metal's d and 0.7 for a metal's p."}, "notes": ["Our DFT code projects the states on free atoms' orbitals, made orthogonal by Löwdin's method, and our own script averages over energy, so counts and shares are approximate.", "A shell's centre is the mean energy of the middle 80% of its filled states, over all its element's atoms, and its marks are the means around their 10% and 90% points. Its count includes its share of the bonds, so a formally empty shell has one too.", "Energies are from the valence-band top, and states are counted down to −12 eV, or −17 for Cl 3p. A shell may have gaps between its marks, so its centre is a mean and needn't be a level. Weight in a distant band can pull a mark far out, and the centre too.", "The shares of the highest filled and the lowest empty state are means over any states that are degenerate with them. Those within 0.3 eV can differ, since a flatter band nearby can outweigh that state.", "The remaining notes are on the crystal's structure and ground state.", "r²SCAN binds monovalent Cu in halides too weakly against divalent Cu and the metal, by 0.3 to 0.5 eV for each Cu atom in our tests against measurement. So it makes the real CuCl, CuBr and CuI unstable, and halides with less Cu too stable.", "r²SCAN puts Cu's and Ag's filled d levels too high, so such a compound's gap is typically 1 to 2 eV too narrow, and can close."], "caution": "Some of these results are doubtful; see the notes after them.", "structure": {"cell": {"a": 5.65, "c": 10.771}, "sites": [["Na", "2a", 0, 0, 0], ["Li", "2b", 0, 0, 0.5], ["Cu", "4d", 0, 0.5, 0.25], ["Cl", "8i", 0.2281, 0.2281, 0.3621]], "relaxed_in": "r²SCAN", "starting_structure": "a calculated one from the Alexandria database"}, "values": {"filled_shells": {"Cu 3d": {"electrons_per_atom": 9.9, "centre_eV": -0.65, "lower_mark_eV": -2.4, "upper_mark_eV": -0.2}, "Cl 3p": {"electrons_per_atom": 5.7, "centre_eV": -4.45, "lower_mark_eV": -5.5, "upper_mark_eV": -2.7}}, "shares_within_0.3_eV_of_the_valence_band_top_percent": {"Cu 3d": 82, "Cl 3p": 16, "the rest": 2}, "shares_within_0.3_eV_of_the_conduction_band_bottom_percent": {"Cl 3p": 4, "Cu 3d": 2, "the rest": 94}, "shares_of_the_highest_filled_state_percent": {"Cu 3d": 80, "Cl 3p": 20, "the rest": 1}, "shares_of_the_lowest_empty_state_percent": {"Cl 3p": 2, "Cu 3d": 2, "the rest": 97}}, "ground_state": {"method": "r²SCAN", "program": "our DFT code", "energy_above_hull_meV_per_atom": 65, "magnetic_order": "none"}, "notes_on_the_results": {"notes": ["The rest of the states lies in shells that aren't named, such as most elements' outer s, or in no orbital, as between the atoms. At the conduction-band bottom it is so large that the named shells are a poor description. Most metals' empty p shells aren't projected on, so their neighbours' counts and shares take in part of that weight."]}, "run_times": {"this_property": ["Our DFT code, r²SCAN single point with density of states (8 atoms, 5×5×5 k-mesh, 11×11×11 k-mesh for the density of states): 18 s on 16 vCPUs (Intel Xeon)."]}}